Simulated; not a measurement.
{"property": "migration barrier of a dopant or an impurity", "host": "MgO", "host_structure": "rock-salt", "guest": "Ni", "defect": "interstitial Ni", "charge": 0, "unpaired_electrons": 0, "choice_of_charge": "A rough first look in r²SCAN tried the charges +2, +1 and 0. This one was taken as the lowest of those over part of the gap. It needn't be the stable one at a given Fermi level.", "definition": "The highest point of the lowest path that was found on which the guest can travel without end in at least one direction, counted from the defect's lowest form (a form is a relaxed local minimum), at a fixed charge and spin. As for diffusion in equilibrium, the path needn't pass through that form, though a guest that starts there has to get out of it first. The guest may take a host atom's site while that atom stays beside it (within 3.3 Å for the lowest form, unless the path has a lower one, and about 4.7 Å on the way, or 0.3 Å more in the larger cell). It leaves out the energy to form the defect, and any trapping at others.", "method": "Plane-wave PAW DFT in our DFT code, on the host's r²SCAN lattice, with the supercell fixed and all atoms free. Forms were relaxed from many starts and joined by climbing-image elastic bands, in r²SCAN at 420 eV, in 128 sites with one mean-value k-point. The search then went on from its low forms and hops in 250 sites with the Γ point. In all it took 59 relaxations and 24 bands in r²SCAN. r²SCAN's barrier is from single points on the deciding structures, at 520 eV with one mean-value k-point. HSE06's adds to each of those the change from r²SCAN to HSE06 in the 128-site cell, where both relaxed the forms and the bands. HSE06 had no search of its own. The barrier has no spin polarisation. Single points at 420 eV, with the searches' k-points, then tested the lowest form and the highest saddle against r²SCAN's triplet and, if that lay under 2.5 eV above, against a start with opposite spins. Warnings about magnetism can come from those. There is no zero-point, thermal, spin–orbit or added dispersion term.", "known_errors": "Against measured barriers of interstitials, r²SCAN missed 13 in covalent semiconductors, mostly silicon, by 0.11 eV on average (at worst 0.75 too low); 5 of H, Li and He in TiO₂, SnO₂ and In₂O₃ by 0.42 eV on average (at worst 1.15 too low); and 10 loosely measured ones, most in nitrides, by 0.43 eV on average (at worst 1.15 too low). HSE06 did about as well. None was of a halogen or in HfO₂, ZrO₂ or Al₂O₃, and a measured barrier can include trapping or be along a harder direction. The search can miss a lower form or path. A second one, with other random starts and twice the effort, moved 3 of 97 barriers by over 0.1 eV. VASP, on the same structures, came within 0.02 eV of 18 r²SCAN barriers of closed-shell defects in hosts with a gap, on average, and 0.11 at worst.", "migration_barrier_eV": {"r2SCAN": 0.57, "HSE06": 0.58}, "r2SCAN_barrier_is_for_travel": "in all three dimensions", "directions": {"about": "These are r²SCAN's as relaxed, and those by extent count from form A. Directions and planes are in the conventional cell, and stand for their equivalents, which together may span more dimensions than one path does. All but the lowest had a lighter search, and so are upper bounds.", "r2SCAN_barriers_by_extent_of_travel_eV": {"in all three dimensions": 0.57}}, "path": {"about": "Structures and energies here are r²SCAN's as relaxed, before the final single points, and energies count from form A. A letter stands for all of a form's copies by symmetry, and a hop may be taken either way. Up to five of the lowest forms are listed, with those on the path. Other atoms than those named may lie well off their sites.", "forms": {"A": {"r2SCAN_energy_eV": 0.0, "is": "Ni between the sites. Nearest to the guest are 2 O at 1.80 Å and 2 Mg at 2.05 Å."}}, "hops": [{"hop": 1, "between": ["A", "A"], "largest_moves": "Ni by 1.6 Å", "r2SCAN_energies_along_it_eV": [0.0, 0.06, 0.57, 0.24, 0.01, 0.0], "is_the_highest": true, "its_moments_or_occupations_change_on_the_way": true}], "a_sequence_of_hops_that_repeats": [1], "at_the_highest_saddle": "Nearest to the guest are 3 O at 1.83 to 2.03 Å and 3 Mg at 2.05 to 2.18 Å."}, "r2SCAN_as_relaxed_by_sites_in_the_supercell_eV": {"128": 0.55, "250": 0.57, "128, for the larger cell's form and saddle": 0.56}, "structures": {"about": "The cells are the host's r²SCAN ones. The atoms are those within 4.5 Å of the guest, in Å from it, as r²SCAN relaxed them. The saddle needn't lie beside the lowest form.", "space_group": "Fm-3m (225)", "conventional_cell_ang": [[4.204, 0.0, 0.0], [0.0, 4.204, 0.0], [0.0, 0.0, 4.204]], "supercell_ang": [[0.0, 10.511, 10.511], [10.511, 0.0, 10.511], [10.511, 10.511, 0.0]], "lowest_form": ["Ni 0.00 0.00 0.00", "O 0.07 1.27 -1.27", "O 0.07 -1.27 1.27", "Mg 0.14 1.44 1.45", "Mg 0.14 -1.45 -1.44", "Mg -2.00 1.06 -1.06", "Mg -2.00 -1.06 1.06", "Mg 2.13 1.05 -1.05", "Mg 2.13 -1.05 1.05", "O -2.04 -1.14 -1.14", "O -2.04 1.14 1.14", "O 2.22 1.14 1.14", "O 2.22 -1.14 -1.14", "Mg 0.08 1.07 -3.23", "Mg 0.08 3.23 -1.07", "Mg 0.08 -1.07 3.23", "Mg 0.08 -3.23 1.07", "O 0.09 -1.10 -3.30", "O 0.09 3.30 1.10", "O 0.09 -3.30 -1.10", "O 0.09 1.10 3.30", "O -2.03 1.04 -3.19", "O -2.03 3.19 -1.04", "O -2.03 -1.04 3.19", "O -2.03 -3.19 1.04", "Mg -2.05 -1.06 -3.20", "Mg -2.05 3.20 1.06", "Mg -2.05 -3.20 -1.06", "Mg -2.05 1.06 3.20", "O 2.19 3.18 -1.04", "O 2.19 1.04 -3.18", "O 2.19 -1.04 3.18", "O 2.19 -3.18 1.04", "Mg 2.23 -1.06 -3.22", "Mg 2.23 3.22 1.06", "Mg 2.23 1.06 3.22", "Mg 2.23 -3.22 -1.06", "O -4.10 1.05 -1.05", "O -4.10 -1.05 1.05", "Mg -4.11 -1.06 -1.06", "Mg -4.11 1.06 1.06"], "highest_saddle": ["Ni 0.00 0.00 0.00", "O -0.82 -1.41 0.82", "O -0.67 1.14 -1.54", "O 1.54 1.14 0.67", "Mg -1.04 1.43 1.04", "Mg 1.58 -1.29 0.78", "Mg -0.78 -1.29 -1.58", "Mg 1.48 1.07 -1.48", "O 1.47 -1.16 -1.47", "Mg -0.69 -1.11 2.78", "Mg -2.78 -1.11 0.69", "O -0.74 1.08 2.90", "O -2.90 1.08 0.74", "Mg 1.40 1.01 2.75", "Mg -2.75 1.01 -1.40", "O 1.43 -1.11 2.81", "O -2.81 -1.11 -1.43", "O -0.73 3.26 0.73", "Mg -0.70 -3.31 0.70", "Mg 1.42 3.15 0.68", "Mg -0.68 3.15 -1.42", "O 1.45 -3.27 0.70", "O -0.70 -3.27 -1.45", "O 1.43 3.15 -1.43", "Mg 3.54 1.02 0.68", "Mg -0.68 1.02 -3.54", "O 3.56 -1.12 0.70", "O -0.70 -1.12 -3.56", "Mg 1.42 -3.23 -1.42", "O 1.43 1.01 -3.54", "O 3.54 1.01 -1.43", "Mg 1.43 -1.11 -3.53", "Mg 3.53 -1.11 -1.43", "O -2.82 -1.08 2.82", "Mg -2.88 1.00 2.88", "O -2.83 -3.26 0.69", "O -0.69 -3.26 2.83", "Mg -0.69 3.22 2.89", "Mg -2.89 3.22 0.69", "O 1.40 3.13 2.80", "O -2.80 3.13 -1.40"]}, "warnings_in_any_run_including_those_set_aside": {"cutoff_below_recommended": "The cutoff of 420 eV is below the recommended 500 eV.", "neb_electronic_states": "The barrier may be based on energies from two different electronic states.", "neb_end_point": "The last end point is at least 0.010 eV higher than another geometry on the same side of the energy maximum, so the barrier from this end point is underestimated.", "lost_moment": "An atom or the cell lost its initial magnetic moment."}, "run_times": ["a first look at one charge, with several r²SCAN relaxations side by side, in our DFT code (129 atoms): 415 s on 16 vCPUs (AMD EPYC).", "a stretch of the search, which is many r²SCAN relaxations and elastic bands, in our DFT code, 2 runs (129 to 251 atoms): 817 to 3,546 s each on 16 vCPUs (AMD EPYC).", "r²SCAN single point, in our DFT code, 2 runs (129 atoms): 24 to 54 s each on 16 vCPUs (AMD EPYC).", "r²SCAN single point, at the higher cutoff and on the finer mesh, in our DFT code, 2 runs (251 atoms): 54 to 67 s each on 16 vCPUs (AMD EPYC).", "relaxations in r²SCAN and then in HSE06, in our DFT code (129 atoms): 135 s on 16 vCPUs (AMD EPYC).", "elastic bands in r²SCAN and then in HSE06, with their ends' relaxations, in our DFT code (129 atoms): 506 s on 16 vCPUs (AMD EPYC).", "HSE06 single point, in our DFT code (129 atoms): 130 s on 16 vCPUs (AMD EPYC).", "r²SCAN single points that test a closed shell against spin-polarised states, in our DFT code (251 atoms): 193 s on 16 vCPUs (AMD EPYC).", "r²SCAN and HSE06 single points that test a closed shell against spin-polarised states, in our DFT code, 2 runs (129 atoms): 353 to 394 s each on 16 vCPUs (AMD EPYC)."]}